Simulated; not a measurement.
{"formula": "MgPd6Zn5", "space_group": "Cmmm", "property": "relaxed structure and formation energy", "method": {"name": "r²SCAN", "program": "dft", "known_error": "On alloys and other crystals with few anions or none in our tests, it missed measured formation enthalpies by 0.05 eV per atom and volumes by 1.5% on average. Its competing phases and elements may have used any of our builds. Put on one zero, their energies agreed within 0.13 meV per atom in nine of ten, but about one magnetic run in fifty ended in another state."}, "notes": ["A learned potential took the relaxation's first steps, and DFT finished it. No distortion of lower symmetry was looked for, except any that an order of spins or orbitals brings, so the crystal may be unstable against one.", "The hull is built from a list of measured and predicted phases of these elements, in the same method. Most of those were relaxed by a learned potential and then loosely by DFT, which in a few left the potential's cell as it was.", "In our tests the cohesive energies of 22 transition metals missed by 0.4 eV per atom on average, and a compound carries its elements' errors in proportion.", "The states at the Fermi level are averaged over about 0.1 eV.", "A label such as Pd1 counts that element's sites, in the structure's order.", "The formation energy is relative to hcp Mg, fcc Pd (ferromagnetic in r²SCAN, unlike the real metal; the moments lower that metal by about 10 meV per Pd atom) and hcp Zn.", "Our list of phases has no other structure of this formula, so none was compared."], "structure": {"cell": {"a": 4.107, "b": 12.331, "c": 6.708}, "sites": [["Mg", "2a", 0, 0, 0], ["Pd", "4l", 0, 0.5, 0.256], ["Pd", "8n", 0, 0.1683, 0.2539], ["Zn", "2d", 0, 0, 0.5], ["Zn", "4i", 0, 0.3327, 0], ["Zn", "4j", 0, 0.3341, 0.5]], "relaxed_in": "r²SCAN", "before_relaxation": {"source": "a calculated one from the Alexandria database", "space_group": "Cmmm", "cell": {"a": 4.16, "b": 12.449, "c": 6.796}, "sites": [["Mg", "2a", 0, 0, 0], ["Pd", "4l", 0, 0.5, 0.2549], ["Pd", "8n", 0, 0.1682, 0.2532], ["Zn", "2d", 0, 0, 0.5], ["Zn", "4i", 0, 0.3328, 0], ["Zn", "4j", 0, 0.3341, 0.5]]}}, "values": {"formation_energy_eV_per_atom": -0.62, "energy_above_hull_meV_per_atom": 1, "cohesive_energy_eV_per_atom": 3.43, "band_gap_eV": 0.0, "states_at_fermi_level_per_eV_per_atom": 0.21, "unenhanced_sommerfeld_coefficient_mJ_per_K2_per_mol_of_atoms": 0.49, "density_g_per_cm3": 9.68, "volume_Å3_per_atom": 14.16, "magnetic_order": "none", "dimensions_of_bonding": 3, "is_polar": false, "nearest_neighbours_Å": {"Pd–Zn": 2.62, "Mg–Pd": 2.68}, "neighbours": {"Mg": "8 Pd at 2.68 Å and 4 Zn at 2.91 Å [cuboctahedron]", "Pd1": "6 Zn (2 at 2.62, 2 at 2.63 and 2 at 2.68 Å), 2 Mg at 2.68 Å and 4 Pd at 2.92 Å", "Pd2": "7 Zn at 2.63 to 2.67 Å, 1 Mg at 2.68 Å and 4 Pd (2 at 2.88 and 2 at 2.92 Å)", "Zn1": "8 Pd (4 at 2.63 and 4 at 2.65 Å) and 4 Zn at 2.90 Å [distorted cuboctahedron]", "Zn2": "8 Pd (2 at 2.65, 4 at 2.67 and 2 at 2.68 Å), 2 Zn at 2.90 Å and 2 Mg at 2.91 Å [cuboctahedron]", "Zn3": "8 Pd (2 at 2.62, 2 at 2.63 and 4 at 2.64 Å) and 4 Zn (2 at 2.90 and 2 at 2.92 Å)"}, "lowest_mixture_of_other_formulas": [{"formula": "MgPd4Zn3", "space_group": "P4/mmm", "share_of_atoms": 0.667, "formation_energy_eV_per_atom": -0.634, "structure_is_from": "Alexandria"}, {"formula": "PdZn", "space_group": "P4/mmm", "share_of_atoms": 0.333, "formation_energy_eV_per_atom": -0.596, "structure_is_from": "the Materials Project"}], "energy_above_that_mixture_meV_per_atom": 1}, "notes_on_the_results": {"notes": ["The relaxed crystal is itself among the listed phases, one from Alexandria.", "No lower state came from starting with parallel spins."]}, "run_times": {"relaxation_and_ground_state": ["The learned potential PET-MAD, first guess at the structure, which DFT may not use (12 atoms): 12 s on 4 vCPUs (AMD EPYC).", "r²SCAN single point, 5 runs (12 atoms): from 14 s (192 k-points, light settings) to 31 s (480 k-points) on 4 vCPUs (AMD EPYC), summing to 1.8 min.", "r²SCAN relaxation (12 atoms, 216 k-points, 6 steps): 15 s on 16 vCPUs (AMD EPYC).", "r²SCAN single point with band energies (12 atoms, 300 k-points, bands at 220 k-points): 16 s on 16 vCPUs (AMD EPYC).", "Together these used 16 vCPU-minutes."]}}